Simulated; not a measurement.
{"formula": "C16H12BF4FeNO2", "space_group": "P-1", "property": "band gap", "method": {"name": "HSE06, without phonons or spin–orbit coupling, but for the values that name the coupling", "program": "dft", "known_error": ""}, "notes": ["If this gap lies between the filled and the empty d levels of Fe, HSE06 may overstate it, since in pyrite it sets such levels over 1 eV farther apart than GW does (Zhang and Jiang, 2021, Front. Chem. 9, 747972).", "Coordinates of k are in the reciprocal axes of the conventional cell."], "values": {"band_gap_eV": 3.76, "gap_type": "indirect", "valence_top_at": "Γ", "conduction_bottom_at": "zone-boundary point k = (0.5, 0.5, 0)", "least_direct_gap_eV": 3.79, "least_direct_gap_at": "Γ", "band_gap_with_spin_orbit_eV": 3.76}, "structure": {"cell": {"a": 7.7, "b": 9.153, "c": 10.698, "alpha": 89.27, "beta": 78.52, "gamma": 82.22}, "sites": [["N", "2i", 0.2109, 0.1505, 0.2897], ["H", "2i", 0.0457, 0.8422, 0.6018], ["H", "2i", 0.0734, 0.7557, 0.0706], ["H", "2i", 0.0453, 0.1655, 0.6043], ["H", "2i", 0.1497, 0.5092, 0.3217], ["H", "2i", 0.16, 0.4532, 0.554], ["H", "2i", 0.2836, 0.2496, 0.8815], ["H", "2i", 0.3689, 0.3797, 0.0782], ["H", "2i", 0.3595, 0.6356, 0.8564], ["H", "2i", 0.372, 0.1691, 0.6084], ["H", "2i", 0.4117, 0.5161, 0.6434], ["H", "2i", 0.4128, 0.8384, 0.5996], ["H", "2i", 0.4753, 0.1436, 0.1999], ["Fe", "2i", 0.1228, 0.1673, 0.1278], ["B", "2i", 0.3435, 0.7351, 0.2635], ["C", "2i", 0.0021, 0.2864, 0.9927], ["C", "2i", 0.0408, 0.4751, 0.2839], ["C", "2i", 0.049, 0.941, 0.8218], ["C", "2i", 0.074, 0.4067, 0.1622], ["C", "2i", 0.0719, 0.6385, 0.8868], ["C", "2i", 0.0943, 0.155, 0.4018], ["C", "2i", 0.1466, 0.1599, 0.5178], ["C", "2i", 0.132, 0.5029, 0.6484], ["C", "2i", 0.1893, 0.2932, 0.9657], ["C", "2i", 0.2364, 0.3591, 0.0715], ["C", "2i", 0.2492, 0.6089, 0.816], ["C", "2i", 0.2656, 0.0159, 0.053], ["C", "2i", 0.2769, 0.542, 0.6986], ["C", "2i", 0.326, 0.163, 0.5195], ["C", "2i", 0.3849, 0.1506, 0.2914], ["C", "2i", 0.4463, 0.1588, 0.4039], ["O", "2i", 0.1656, 0.0076, 0.7893], ["O", "2i", 0.3515, 0.915, 0.9998], ["F", "2i", 0.1779, 0.8096, 0.245], ["F", "2i", 0.3232, 0.6824, 0.3885], ["F", "2i", 0.3987, 0.618, 0.1755], ["F", "2i", 0.4706, 0.8339, 0.2444]], "relaxed_in": "r²SCAN+rVV10", "starting_structure": "a measured one from the Crystallography Open Database"}, "ground_state": {"method": "r²SCAN+rVV10", "program": "dft", "energy_above_hull_meV_per_atom": 219, "band_gap_eV": 2.77, "magnetic_order": "none"}, "notes_on_the_results": {"notes": ["Spin–orbit coupling doesn't change the gap in r²SCAN on this structure, and so is taken not to change HSE06's.", "The remaining notes are on the crystal's structure and ground state.", "Its volume ends 9% smaller than in the measured structure from which it began. The calculation leaves out thermal and zero-point expansion."]}, "run_times": {"this_property": ["HSE06 single point with band energies (74 atoms, 12 k-points, bands at 6 k-points): 57 s on 32 vCPUs (Intel Xeon).", "r²SCAN single point, 2 runs (74 atoms): 10 s (18 k-points) and 25 s (60 k-points) on 16 vCPUs (Intel Xeon).", "r²SCAN single point with band energies, 2 runs (74 atoms, 18 k-points): 15 s (bands at 15 k-points) and 87 s (bands at 64 k-points) on 16 vCPUs (Intel Xeon).", "r²SCAN+SOC single point with band energies (74 atoms, 18 k-points, with a search for the band edges over many further k-points): 44 s on 16 vCPUs (Intel Xeon).", "Together these used 79 vCPU-minutes.", "Of these, the runs added for a study of the band edges with spin–orbit coupling (methods run: r²SCAN, r²SCAN+SOC) used 48 vCPU-minutes.", "A calculation may also rest on runs that weren't added for it."]}}